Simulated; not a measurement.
{"film": "amorphous In–Ga–Zn oxide (In:Ga:Zn = 3:2:1)", "defect": "one added H", "method": "Plane-wave PAW DFT in VASP 6.6.1, with the potentials In_d, Ga_d_GW, Zn, O and H, at 450 eV, in a periodic amorphous cell of about 72 metal atoms, made self-consistent at the one k-point (¼, ¼, ¼). Each run begins with a rough one in PBEsol, which in a charged cell gives a BRMIX warning, as it starts from neutral atoms. Every run is a single point at a structure that r²SCAN relaxed in our DFT code, in a cell that a learned potential had quenched. A defect's structure is a minimum from a search about one site. It needn't be the lowest there, nor its charge the stable one. The cell has one defect for about 100 O, and a uniform background cancels any charge. Its O are matched to the perfect film's by the least movement, which also names any vacant site, and a distance from the defect is from the nearest of that site and its H. r²SCAN and LAK are meta-GGAs, and HSE06 is a screened hybrid. A quadrupole coupling, as NMR sees it, is C_Q = eQV_zz/h, where V_zz is the largest principal value in size of the electric field gradient at the nucleus, with the atoms at rest and no spin. η is that tensor's asymmetry, from 0 to 1, and near 1 the sign of C_Q means little. Q is 2.85783 for ²H, −25.58 for ¹⁷O, 772 for ¹¹⁵In, 107 for ⁷¹Ga and 122 for ⁶⁷Zn, in mb (Pyykkö, Mol. Phys. 116, 1328, 2018), the last good to 8%. The cores are frozen, so their polarisation is left out. The atoms described are any H, any hydroxyl's O, the nearest metal to any H on metal and, where electrons are trapped, the nearby metal or pair of metals whose spheres gain most s electrons in r²SCAN. Beside an H, those must also match the metals that hold the electrons in our DFT code. If that leaves no O or no metal, the most changed one is added, which is that within 4 Å whose 1s level the defect moves most, up or down. In, Ga and Zn count as bonded to O within 2.65, 2.35 and 2.5 Å, and to H within 2.45, 2.2 and 2.25, and H to O within 1.3.", "film's_making": "The film is modelled by 8 cubic, periodic and stoichiometric cells of 174 atoms, with no surface and no hydrogen of their own. A learned potential cooled each from a melt, at 10 K/ps from 1,900 to 700 K, at no pressure. r²SCAN relaxed the cells to zero pressure, though a cube keeps a shear stress of about 1 GPa, and aged them: it put a vacancy (neutral, and +2) or a proton at each O, or a hydride beside each metal atom, relaxed, undid that and relaxed again, and kept any form that was over 0.04 eV lower with no O–O or metal–metal bond. A wider search can still find lower ones. A sputtered or ALD film isn't made so, and its structure may differ.", "known_errors": "Against PySCF's r²SCAN with all electrons in 11 small molecules, the gradients at In, Ga and Zn were on average 10 to 12% too small with the usual potentials, and 2 to 4% with semicore ones, which free the next s and p shells. With either they were about 4% too small at O, and 3% too large at H. In four cells of amorphous InGaZnO₄, semicore potentials raised In's by 10%, Ga's by 9% and Zn's by 4%. No value here is corrected for that. In five defects' cells with the usual potentials, a cutoff of 600 eV or four k-points moved an element's in r²SCAN by under 1% on average. No larger cell was tried, and no second code has repeated a film.", "lab_check": "Against seven measured couplings of Zn, Ga and O in crystalline oxides and hydroxides, r²SCAN's median miss was 20%, which misses our bar of 15%, LAK's 20% and HSE06's 18%. r²SCAN's were 20 to 26% too small at three Ga, 43% at the one Zn, and up to 17% too large at three O. With semicore potentials, which we tried afterwards, its median miss was 18%. We found none at In or H, or in a film.", "series": "Quadrupole couplings: added H atoms in amorphous In–Ga–Zn oxide (In:Ga:Zn = 3:2:1)", "cell": {"name": "cell 3, site 141", "atoms_with_no_defect": "In36 Ga24 Zn12 O102", "side_Å": 12.99, "film's_density_g/cm³": 6.15}, "charge": "−1", "hydrogen_is": "a hydroxyl", "atoms_within_4_Å_of_the_defect_or_described_below,_by_their_numbers_in_this_cell,_xyz_in_Å": "H 174: 0.00 0.00 0.00; O 149: -0.16 0.86 0.44; O 146: 0.55 -1.11 -1.32; O 141: -2.07 -0.65 -1.19; Ga 49: 2.25 -0.80 -0.65; O 148: 2.12 -0.76 1.23; Ga 58: 0.11 2.46 -0.81; Ga 53: -0.77 -0.40 -2.48; In 18: 1.32 1.40 1.97; In 16: -2.36 1.06 0.95; O 97: -0.47 1.43 -2.36; In 26: -1.66 -2.36 0.02; O 136: 0.10 -2.79 1.09; O 160: -2.50 -1.10 1.56; O 152: 0.38 -0.13 3.13; Ga 57: 0.70 -1.86 2.59; O 96: -1.63 2.83 -0.27; O 140: 1.31 3.10 0.50; O 122: 3.09 0.71 -1.32; Zn 62: 0.92 -3.05 -1.75; O 92: 2.87 -2.43 -1.27; In 28: -4.99 2.37 0.45", "about_this_form": ["In r²SCAN this form's highest filled level lies over the conduction edge or within 0.3 eV of it, so in a larger cell the band may take its electrons.", "Its H is bonded as at charge +1, and metals nearby trap the two further electrons. Except in Ga-rich films with no In, such forms nearly always lie over their site's form at +1 in HSE06, even with the Fermi level at the conduction edge.", "The film doesn't go back once this defect is undone, so its changes include a lasting rearrangement."], "nuclei": [{"nucleus": "²H of atom 174", "is": "a hydroxyl's H", "neighbours_(and_how_many_O_each_metal_has)": "nearest O at 0.983 and 1.81 Å; its O has Ga at 2.04 Å (5 O), In at 2.19 Å (6 O), In at 2.27 Å (4 O)", "C_Q_MHz": {"r²SCAN": 0.235, "LAK": 0.234, "HSE06": 0.237}, "η": {"r²SCAN": 0.04, "LAK": 0.04, "HSE06": 0.04}}, {"nucleus": "¹⁷O of atom 149", "is": "a hydroxyl's O", "neighbours_(and_how_many_O_each_metal_has)": "Ga at 2.04 Å (5 O), In at 2.19 Å (6 O), In at 2.27 Å (4 O); H at 0.983 Å", "from_the_defect_Å": 0.98, "in_the_perfect_film": "Ga at 1.91 Å (5 O), In at 2.08 Å (5 O), In at 2.12 Å (6 O)", "moved_from_there_Å": 0.21, "in_the_perfect_film_in_r²SCAN": {"C_Q_MHz": 3.2, "η": 0.65}, "C_Q_MHz": {"r²SCAN": -5.06, "LAK": -5.36, "HSE06": -5.05}, "η": {"r²SCAN": 0.39, "LAK": 0.37, "HSE06": 0.37}}, {"nucleus": "¹¹⁵In of atom 16", "is": "a metal with a share of the trapped electrons", "neighbours": "O at 2.19, 2.25, 2.27 and 2.27 Å; nearest metal In at 2.98 Å", "from_the_defect_Å": 2.76, "in_the_perfect_film": "O at 2.12, 2.12, 2.19, 2.22, 2.24 and 2.49 Å; nearest metal Ga at 3.13 Å", "moved_from_there_Å": 0.44, "s_electrons_gained_in_r²SCAN": 0.16, "in_the_perfect_film_in_r²SCAN": {"C_Q_MHz": -249, "η": 0.79}, "C_Q_MHz": {"r²SCAN": 132, "LAK": 140, "HSE06": -144}, "η": {"r²SCAN": 0.93, "LAK": 0.98, "HSE06": 1.0}}, {"nucleus": "¹¹⁵In of atom 28", "is": "a metal with a share of the trapped electrons", "neighbours": "O at 2.13, 2.14, 2.35, 2.37 and 2.48 Å; nearest metal In at 2.98 Å", "from_the_defect_Å": 5.54, "in_the_perfect_film": "O at 2.07, 2.10, 2.13, 2.14 and 2.30 Å; nearest metal In at 3.27 Å", "moved_from_there_Å": 0.32, "s_electrons_gained_in_r²SCAN": 0.08, "in_the_perfect_film_in_r²SCAN": {"C_Q_MHz": 247, "η": 0.39}, "C_Q_MHz": {"r²SCAN": 206, "LAK": 213, "HSE06": 220}, "η": {"r²SCAN": 0.3, "LAK": 0.4, "HSE06": 0.33}}], "other_atoms_within_4_Å": {"columns": "the atom (and its neighbours), its distance from the defect in Å, C_Q in MHz in the perfect film in r²SCAN, the same here in r²SCAN, LAK and HSE06, and η here in r²SCAN", "rows": ["O 146 (Ga2Zn, was InGa2Zn) 1.81 3.76 -3.54 -3.32 -3.70 0.97", "O 141 (InGaZn, was In2GaZn) 2.47 2.38 3.70 3.48 3.86 0.59", "Ga 49 (4 O) 2.48 10.4 -7.7 -7.7 -8.1 0.94", "O 148 (InGa3, was Ga3) 2.56 4.84 -3.34 -3.23 -3.39 0.80", "Ga 58 (5 O) 2.59 24.8 21.3 21.4 21.9 0.22", "Ga 53 (4 O) 2.63 -16.8 -18.4 -18.5 -19.0 0.54", "In 18 (6 O, was 5 O) 2.75 220 184 182 192 0.34", "O 97 (In2Ga2) 2.80 -2.11 -2.29 -2.16 -2.34 0.26", "In 26 (5 O, was 6 O) 2.89 195 174 173 184 0.69", "O 136 (InGaZn) 3.00 6.76 6.50 6.15 6.68 0.61", "O 160 (In3, was In4) 3.14 3.61 3.54 3.35 3.68 0.87", "O 152 (In2Ga) 3.15 4.60 5.03 4.60 5.30 0.22", "Ga 57 (5 O) 3.26 -25.4 -23.4 -23.7 -24.5 0.73", "O 96 (In2Ga2) 3.28 2.66 2.89 2.66 2.94 0.38", "O 140 (In3Ga) 3.40 -1.95 2.13 -2.02 2.31 0.95", "O 122 (Ga2Zn) 3.43 -5.16 4.70 4.36 4.92 0.94", "Zn 62 (5 O) 3.63 -14.3 -11.6 -11.8 -11.8 0.37", "O 92 (In2GaZn) 3.97 2.67 2.61 2.45 2.76 0.93"]}, "run_times": ["r²SCAN ground state, with core levels and field gradients, in VASP, 2 runs (174 to 175 atoms): 580 to 928 s each on 16 vCPUs (AMD EPYC, Intel Xeon).", "LAK ground state, with core levels and field gradients, in VASP (175 atoms): 1,604 s on 16 vCPUs (Intel Xeon).", "HSE06 ground state, with core levels and field gradients, in VASP (175 atoms): 3,327 s on 16 vCPUs (AMD EPYC)."]}